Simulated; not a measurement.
{"material": "amorphous Ti₆₂Hf₂₄Lu₁₄ oxide", "nominal_atomic_percent": {"Hf": 8.19, "Lu": 4.78, "O": 65.87, "Ti": 21.16}, "how_its_cells_were_made": "The learned potential PET-MAD-S 1.6 cooled 6 melts of about 99 atoms (starting temperature 3000 to 4200 K) at 67 to 93 K/ps, with its pressure corrected to DFT's, to 45% of their starting temperature, and then to 300 K in a few ps. VASP, in r²SCAN+rVV10 without spin, then relaxed each glass's atoms and volume at 0 K. Springs kept the hot anions from pairing. So fast a quench leaves more disorder than a real glass has, and the composition may really crystallise or unmix.", "cell": "Number 5 of 6. One cell's values scatter about the glass's.", "atoms_in_the_cell": {"Hf": 8, "Lu": 6, "O": 67, "Ti": 21}, "structure": {"method": "A learned potential's quench, last relaxed in r²SCAN+rVV10 by our DFT code.", "cubic_cell_side_angstrom": 10.52, "positions_angstrom": {"Hf": [[1.96, 4.67, 8.81], [2.27, 0.72, 1.18], [8.37, 4.45, 9.28], [2.8, 4.09, 5.15], [9.09, 7.31, 3.23], [0.89, 4.28, 1.97], [5.23, 4.18, 8.03], [0.27, 1.92, 4.03]], "Lu": [[2.91, 0.09, 5.02], [1.36, 9.79, 8.86], [5.62, 7.82, 4.15], [8.06, 2.25, 1.85], [10.24, 5.09, 5.59], [1.11, 7.2, 0.67]], "O": [[3.97, 1.61, 1.75], [9.31, 9.21, 4.31], [2.93, 4.02, 2.75], [2.12, 8.59, 5.8], [10.43, 8.56, 7.27], [6.37, 6.49, 0.32], [4.73, 4.21, 4.39], [6.49, 0.51, 3.02], [10.15, 2.74, 6.0], [0.54, 0.19, 5.51], [0.88, 4.11, 4.06], [0.52, 7.32, 4.36], [4.93, 4.26, 1.22], [2.31, 9.15, 0.48], [10.22, 8.47, 1.89], [3.68, 6.9, 0.15], [7.3, 8.61, 2.91], [6.61, 1.04, 0.36], [6.89, 9.15, 5.47], [8.33, 4.13, 5.0], [8.02, 4.35, 0.83], [6.78, 5.58, 8.12], [10.21, 5.9, 2.05], [7.8, 8.97, 0.17], [5.05, 9.27, 1.04], [8.27, 2.78, 7.83], [1.59, 0.65, 3.08], [7.79, 7.99, 7.77], [6.35, 3.49, 6.23], [4.78, 0.05, 6.44], [1.02, 6.51, 8.92], [3.87, 3.15, 6.67], [6.28, 6.16, 5.45], [7.47, 5.91, 3.12], [5.3, 1.92, 8.13], [2.99, 8.44, 8.45], [8.73, 6.5, 9.78], [3.67, 3.56, 9.27], [4.89, 7.97, 6.49], [8.84, 6.79, 5.24], [0.39, 0.35, 0.17], [7.11, 0.12, 8.18], [4.41, 1.67, 4.38], [3.18, 6.25, 5.17], [4.95, 6.4, 2.63], [1.97, 2.19, 5.25], [10.41, 0.87, 8.26], [1.41, 2.51, 0.61], [7.0, 1.15, 5.64], [1.58, 2.66, 8.36], [6.51, 3.5, 9.48], [3.13, 0.61, 9.74], [2.43, 0.59, 7.26], [6.53, 3.42, 2.91], [1.95, 5.12, 0.41], [5.58, 8.55, 8.97], [10.07, 2.8, 2.33], [3.75, 5.73, 7.93], [2.26, 6.64, 2.47], [1.56, 4.8, 6.7], [8.67, 0.18, 1.87], [3.7, 8.82, 3.83], [8.84, 1.42, 4.23], [10.34, 8.53, 9.8], [9.24, 5.63, 7.47], [8.79, 2.13, 10.19], [10.4, 4.05, 9.5]], "Ti": [[3.71, 5.66, 1.58], [6.64, 9.98, 1.48], [5.26, 1.82, 5.96], [6.12, 9.47, 7.19], [7.09, 7.6, 9.64], [7.66, 6.53, 6.69], [4.57, 2.98, 2.7], [6.62, 5.19, 1.6], [8.19, 2.55, 6.02], [3.99, 8.57, 10.19], [9.56, 9.64, 0.73], [6.54, 4.59, 4.5], [7.75, 10.33, 4.21], [3.36, 7.33, 7.01], [7.04, 1.66, 9.21], [9.94, 7.21, 8.52], [0.17, 8.86, 5.53], [0.87, 1.61, 6.9], [0.08, 2.16, 9.78], [2.44, 7.48, 4.1], [3.45, 1.83, 8.47]]}}, "density": {"method": "The volume that VASP's r²SCAN+rVV10 gave after the learned potential's quench.", "known_error": "It was 4% from the measured density (root mean square) in 45 oxide glasses and dense films.", "g_per_cm3": 6.5}, "thermal_conductivity": {"method": "Calculated by the harmonic theory of Allen and Feldman, in r²SCAN+rVV10 without spin, by our plane-wave PAW DFT code. That relaxed the cell's atoms again at its volume, to 0.003 eV/Å, and found its force constants by perturbation theory, at 500 eV and Γ. They were interpolated to 4×4×4 wavevectors, with the long-ranged forces of the Born charges. A mode's diffusivity sums its couplings to the others by the heat flux, and we gave that sum's delta function a Gaussian's standard deviation of 1.2 meV, which is four spacings of the lower half of the modes. The modes have Bose–Einstein statistics, and the structure is frozen at every temperature. Anharmonicity, the long free paths of sound waves, any electrons' heat and a film's interfaces are left out.", "known_error": "It usually reads low, and it failed its check on films. For about 55 bulk oxide glasses at room temperature, it gave a median 0.8 of the measured value, and 0.65 to 1.1 for eight in ten. About a quarter of those were measured as diffusivities, which we multiplied by our own heat capacities. For 19 oxide and nitride films the median was 0.8 too, but that range was 0.5 to 1.6, and it predicted the changes between one laboratory's films no better than assuming none. In–Zn and In–Ga–Zn oxides read 0.45 to 0.75, and no oxide of Hf or Zr could be checked. Other temperatures are nearly unchecked, and the cold values can be much lower still, as Si₃N₄'s was at 100 K.", "at_300_k_w_per_m_k": 0.972, "along_x_y_and_z_at_300_k_w_per_m_k": [0.995, 0.923, 0.996], "by_temperature_w_per_m_k": {"100 K": 0.413, "150 K": 0.617, "200 K": 0.773, "250 K": 0.888, "300 K": 0.972, "400 K": 1.08, "500 K": 1.14, "600 K": 1.17}}, "dielectric_response": {"method": "Perturbation theory in r²SCAN+rVV10 by our DFT code, on a shifted 2×2×2 mesh, with the ions' part from the harmonic modes at Γ. One soft mode can dominate that part in a cell.", "known_error": "These weren't themselves checked against measurements. In 356 oxide cells both constants were a median 2% above those of a method in VASP, whose static constant erred by about 25% against measured oxides. That one was 1.6 to 1.8 times too high for five of nine films with much La or Zr, and only 0.4 to 0.6 of the four highest measured constants, those of Nb₂O₅, SrTa₂O₆, LaLuO₃ and a bismuth borate.", "electronic_dielectric_constant": 5.13, "static_dielectric_constant": 24.9, "mean_born_charges_e": {"Hf": 5.32, "Lu": 3.93, "O": -2.56, "Ti": 5.02}}, "run_times": ["r²SCAN+rVV10 relaxation, perturbation theory with a field and Allen–Feldman sums in our DFT code (102 atoms): 663 s on 16 vCPUs (AMD EPYC)."]}